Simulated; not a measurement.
{"formula": "Ca6AuIn5", "space_group": "Cmmm", "property": "Mössbauer parameters", "of": {"nucleus": "197Au"}, "method": {"name": "r²SCAN", "program": "dft", "known_error": "Those of linear gold(I) were 11 to 38% too small, and those of square-planar gold(III) up to 1.9 mm/s off, most of all where the measured one is near zero."}, "notes": ["Spin–orbit coupling is left out, which can move the gradients at and beside Au and In. In our tests it moved some heavy elements' by next to nothing, and Bi's in Bi₂Se₃ by over half.", "The line was fitted to shifts from −1.47 to +2.45 mm/s, so one outside that range may be further off."], "values": {"sites": {"Au": {"isomer_shift_mm_per_s": null, "quadrupole_splitting_mm_per_s": -0.61, "Vzz_1e21_V_per_m2": -5.56, "asymmetry": 0.46, "Vzz_axis": "along c"}}}, "structure": {"cell": {"a": 5.346, "b": 16.119, "c": 7.65}, "sites": [["Ca", "4k", 0, 0, 0.2374], ["Ca", "8n", 0, 0.3411, 0.2459], ["Au", "2b", 0.5, 0, 0], ["In", "2c", 0.5, 0, 0.5], ["In", "4i", 0, 0.1756, 0], ["In", "4j", 0, 0.1711, 0.5]], "relaxed_in": "r²SCAN", "starting_structure": "a calculated one from the Alexandria database"}, "ground_state": {"method": "r²SCAN", "program": "dft", "energy_above_hull_meV_per_atom": 24, "magnetic_order": "none"}, "notes_on_the_results": {"notes": ["The parameters are for atoms at rest. Velocities are for the γ ray of 77.3 keV. The splitting has the sign of eQVzz, for the ground level's tabulated quadrupole moment Q of +547 mb (Stone, IAEA, INDC(NDS)-0833, 2021).", "At Au the isomer shift comes out as +5.80 mm/s.", "At Au, a coarser mesh of k-points changes the quadrupole splitting by 0.04 mm/s.", "By Löwdin's projections in the DFT code, Au's d orbitals hold 9.70 electrons, and dxy + dx²−y² − (dxz + dyz)/2 − dz² is 0.00, with z along the axis of Vzz. These counts move charge from anions to cations, so they compare only between sites with like neighbours, and to about 0.03 electron. A positive imbalance makes Vzz more positive, but uneven p orbitals, which aren't counted, often outweigh it.", "The isomer shift is against a source in Pt, from the density at the nucleus by a straight line that is fitted to the measured shifts of 12 sites. It misses those by nearly a fifth of their range, so the shift isn't given as a value."]}, "run_times": {"this_property": ["r²SCAN single point with electric field gradients (12 atoms, 560 k-points): 2.0 min on 4 vCPUs (Intel Xeon).", "r²SCAN single point with electric field gradients on a coarser k-mesh as a check (12 atoms, 270 k-points): 70 s on 4 vCPUs (Intel Xeon).", "r²SCAN single point (12 atoms, 270 k-points): 13 s on 16 vCPUs (AMD EPYC).", "Together these used 16 vCPU-minutes."]}}